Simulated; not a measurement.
{"formula": "RbAlAs2O7", "space_group": "P-1", "property": "elastic stiffness", "method": {"name": "r²SCAN, from the stresses under strains of about 1% with the atoms relaxed, at 0 K", "program": "dft", "known_error": "In our tests of r²SCAN on semiconductors and insulators without moments, the bulk modulus was typically 6% from the measured one (167 crystals), and the shear modulus 4%, mostly too high (57)."}, "notes": ["The constants are the independent ones, in Voigt's notation, with x along a and y in the plane of a and b.", "The first three moduli are a polycrystal's, as Hill's means of Reuss's and Voigt's bounds, and they give the sound speeds and the Debye temperature. The hydrostatic bulk modulus is a single crystal's, in the limit of zero pressure. The minimum conductivity is Cahill's estimate of what vibrations alone would carry in the same solid fully disordered, at high temperature, and isn't the crystal's.", "An elastically stable crystal can still have unstable vibrations.", "The remaining notes are on the crystal's structure and ground state.", "The gap in r²SCAN is typically 20 to 30% too narrow, by our tests."], "structure": {"cell": {"a": 6.264, "b": 6.351, "c": 8.261, "alpha": 96.6, "beta": 103.98, "gamma": 102.7}, "sites": [["Rb", "1a", 0, 0, 0], ["Rb", "1b", 0, 0, 0.5], ["Al", "2i", 0.3762, 0.6859, 0.2288], ["As", "2i", 0.1766, 0.472, 0.8139], ["As", "2i", 0.4919, 0.2427, 0.3364], ["O", "2i", 0.0909, 0.677, 0.2712], ["O", "2i", 0.2258, 0.6457, 0.9922], ["O", "2i", 0.2238, 0.6381, 0.66], ["O", "2i", 0.3272, 0.3791, 0.2231], ["O", "2i", 0.3356, 0.2925, 0.8141], ["O", "2i", 0.4221, 0.9896, 0.2283], ["O", "2i", 0.4705, 0.2538, 0.5333]], "relaxed_in": "r²SCAN", "starting_structure": "a measured one from the Crystallography Open Database"}, "values": {"bulk_modulus_GPa": 60.6, "shear_modulus_GPa": 44.9, "young_modulus_GPa": 108, "poisson_ratio": 0.2, "elastically_stable": true, "elastic_constants_GPa": {"C11": 141, "C12": 51.2, "C13": 17.9, "C22": 146, "C23": 32.3, "C33": 103, "C44": 50.3, "C55": 39.1, "C66": 50.2, "C14": 2.6, "C15": 1.4, "C16": 0.8, "C24": 17.8, "C25": -4.9, "C26": -19.1, "C34": 16.2, "C35": -16.6, "C36": -9.4, "C45": -2.7, "C46": -0.1, "C56": -1.7}, "density_g_per_cm3": 4.06, "hydrostatic_bulk_modulus_GPa": 55.4, "bulk_modulus_bounds_GPa": [55.4, 65.8], "shear_modulus_bounds_GPa": [42.7, 47.1], "universal_anisotropy_index": 0.71, "bulk_over_shear_modulus": 1.35, "young_moduli_along_x_y_z_GPa": [120, 111, 84.9], "linear_compressibilities_along_x_y_z_per_TPa": [4.34, 4.41, 9.32], "longitudinal_sound_speed_km_per_s": 5.45, "transverse_sound_speed_km_per_s": 3.33, "mean_sound_speed_km_per_s": 3.67, "debye_temperature_K": 455, "minimum_lattice_thermal_conductivity_W_per_m_K": 1.2}, "measured": ["Measured: density 3.9 g/cm³ (triclinic, directly measured, uncertainty 0.3)."], "ground_state": {"method": "r²SCAN", "program": "dft", "energy_above_hull_meV_per_atom": 0, "magnetic_order": "none"}, "run_times": {"this_property": ["r²SCAN relaxation in a fixed cell for the elastic constants, 13 runs (22 atoms, 72 k-points): from 16 s (2 steps) to 31 s (6 steps) on 16 vCPUs (AMD EPYC), summing to 5.5 min."]}}